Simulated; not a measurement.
{"fragment": "cyclo[CCHCHCHCH]", "formula": "C5H4", "face": "Ru(10-11)", "about": "Part of a network of reactions for the thermal atomic layer deposition of Ru on itself. The slab was cut from the crystal at rev-vdW-DF2's lattice (a = 2.711, c = 4.276 Å), and is 6.5 Å thick, with its lowest 50% of atoms held. In rev-vdW-DF2 its surface energy is 10% above that of the lowest face that was tried, (0001). In rev-vdW-DF2's tests of this slab with Cl, CO and an adatom, a finer k-mesh than the energies' moved an energy of adsorption by up to 0.02 eV (1.0%), a wider cell (where the site was the same) by 0.008 eV (0.4%), and more held layers by 0.09 eV (4.8%), where the percentages are of those energies' mean size.", "method": "Plane-wave PAW DFT. rev-vdW-DF2 made the structures and vibrations, from starts that learned potentials proposed, and r²SCAN+rVV10, optB88-vdW and RPBE are single points on those structures. optB88-vdW is close kin to rev-vdW-DF2, so their agreement shows little, and RPBE has no dispersion, so it binds large fragments too weakly. A star marks what is adsorbed. Each fragment is alone in its cell on a clean face, where a film that grows is crowded and rough. Energies are electronic, with no zero-point energy unless they say so. The slab is Ru56, with its lowest 28 atoms held, in a cell of 0.93 nm² by 22.5 Å, with a dipole correction. Its k-mesh is 2×2 shifted for structures and 3×3 for energies, which are extrapolated from a Gaussian smearing of 0.2 eV. Each energy had a search for lower electronic states. rev-vdW-DF2's also tested for a magnet, and the other methods have spin only where it found one. Free molecules and solids were relaxed in rev-vdW-DF2 too, in cells and meshes of their own, and each method has one cutoff for them and the slab. Atoms count as bonded within 1.22 times the sum of their covalent radii plus 0.1 Å, and hollows of different stacking aren't told apart. Wavenumbers are with the slab held still, so by the reduced mass the stretch of a bond to one of its atoms is too low, by up to about half where that atom is much the lighter.", "search": "The learned potential PET-MAD relaxed 112 starts, which were made by docking it at random sites. It then tried 96 changes to the lowest. Another learned potential relaxed 144 more starts. DFT relaxed 5 of the proposed structures.", "known_errors": ["Against 9 binding energies of H, O and small molecules on Ru, Rh and Ir, derived from measurements, the mean absolute error was 0.33 eV (29% of the mean size) in rev-vdW-DF2, 0.49 (43%) in r²SCAN+rVV10, 0.33 (29%) in optB88-vdW and 0.29 (25%) in RPBE. In rev-vdW-DF2, all of them were too strong. RPBE's error is mostly that of NH₃ and two alkanes, which it binds too weakly or not at all. In rev-vdW-DF2, 7 differences between them of over 0.2 eV (0.61 on average) were 25% off, and 100% had the right sign. So rev-vdW-DF2 missed our pass mark (0.2 eV and 25%, with differences under 50% off and 85% right in sign). Trends between faces are barely tested. No measured case had a halogen, a precursor or a large ligand, or was on Mo or a compound.", "A random 75 early fragments were searched again, about three times as hard and from another seed. In rev-vdW-DF2 that found a state over 0.1 eV lower (3% of a mean formation energy) in 6 of them, by at most 0.8 eV. The larger ones among them had had about 50 to 65 starts on PET-MAD, where later ones have 112."], "first_starts_that_became_something_else_on_PET-MAD": {"cyclo[CCCHCHCH]* + H*": 1, "cyclo[CCHCCHCH]* + H*": 1}, "formation_energy_eV": {"reaction": "5 CH4(g) → cyclo[CCHCHCHCH]* + 8 H2(g)", "rev-vdW-DF2": 3.95, "r²SCAN+rVV10": 4.46, "optB88-vdW": 4.13, "RPBE": 5.91, "range": "1.96 eV, 42% of their mean size (0.51 eV without RPBE)", "signs": "agree"}, "in_rev-vdW-DF2": {"bonded": "C to 2 Ru (×2); C to 1 Ru (×3)", "bonds_to_the_slab_Å": {"C1–Ru(s)": [2.07, 2.2], "C2–Ru(s)": [2.22, 2.34], "C4–Ru(s)": [2.19], "C6–Ru(s)": [2.23], "C8–Ru(s)": [2.15]}, "own_bonds_Å": {"C1–C2": 1.49, "C2–H3": 1.12, "C2–C4": 1.46, "C4–H5": 1.09, "C4–C6": 1.48, "C6–H7": 1.1, "C1–C8": 1.46, "C6–C8": 1.49, "C8–H9": 1.09}, "bader_charge_e": -0.68, "bader_charges_e": {"C1": -0.28, "C2": -0.22, "H3": 0.04, "C4": -0.12, "H5": 0.06, "C6": -0.14, "H7": 0.05, "C8": -0.13, "H9": 0.06}, "work_function_eV": {"clean": 5.2, "with_it": 4.58}, "d_band_centre_of_the_bonded_atoms_when_clean_eV": -1.38, "largest_move_of_a_slab_atom_Å": 0.15, "wavenumbers_cm-1": "141 197 214 329 362 393 545 572 713 737 746 771 805 866 898 925 963 1000 1077 1169 1195 1255 1276 2746 3004 3070 3072", "poses_and_their_eV_above_it_on_the_structures_mesh": [["C to 2 Ru (×2); C to 1 Ru (×3)", 0.0], ["C to 3 Ru; C to 1 Ru (×4)", 0.15], ["C to 2 Ru (×2); C to 1 Ru (×3)", 0.56]], "structure_Å": "C1 0.00 0.00 1.43; C2 0.09 -1.47 1.58; H3 -0.74 -2.07 2.04; C4 1.48 -1.81 1.90; H5 1.76 -2.72 2.44; C6 2.26 -0.57 2.01; H7 3.07 -0.49 2.75; C8 1.29 0.55 1.83; H9 1.43 1.53 2.29; Ru(s) 1.16 0.70 -0.31; Ru(s) -1.46 0.70 0.14; Ru(s) 1.19 -2.07 -0.26; Ru(s) -1.54 -2.08 0.02; Ru(s) 3.43 -0.65 0.11"}, "run_times": ["a search for a fragment's poses with the learned potential PET-MAD (65 atoms): 371 s on 16 vCPUs (AMD EPYC).", "relaxations with a learned potential, and not DFT (65 atoms): 22 s on one shared H100.", "rev-vdW-DF2 relaxation of a slab, 6 runs (56 to 65 atoms): 27 to 169 s each on 16 vCPUs (AMD EPYC, Intel Xeon).", "rev-vdW-DF2 single point on a slab, with a search for lower electronic states, 3 runs (56 to 65 atoms): 19 to 654 s each on 16 vCPUs (AMD EPYC, Intel Xeon).", "r²SCAN+rVV10 single point on a slab, with a search for lower electronic states, 2 runs (56 to 65 atoms): 125 to 134 s each on 16 vCPUs (AMD EPYC).", "optB88-vdW single point on a slab, with a search for lower electronic states, 2 runs (56 to 65 atoms): 45 to 52 s each on 16 vCPUs (AMD EPYC, Intel Xeon).", "RPBE single point on a slab, with a search for lower electronic states, 2 runs (56 to 65 atoms): 65 to 72 s each on 16 vCPUs (Intel Xeon).", "rev-vdW-DF2 force constants of an adsorbate by finite differences in the DFT code, 2 runs (65 atoms): 341 to 808 s each on 16 vCPUs (AMD EPYC, Intel Xeon)."]}